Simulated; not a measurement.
{"formula": "CaY3Ag4", "space_group": "P4/mmm", "property": "relaxed structure and formation energy", "method": {"name": "r²SCAN", "program": "dft", "known_error": "On alloys and other crystals with few anions or none in our tests, it missed measured formation enthalpies by 0.05 eV per atom and volumes by 1.5% on average. Its competing phases and elements may have used any of our builds. Put on one zero, their energies agreed within 0.13 meV per atom in nine of ten, but about one magnetic run in fifty ended in another state."}, "notes": ["A learned potential took the relaxation's first steps, and DFT finished it. No distortion of lower symmetry was looked for, except any that an order of spins or orbitals brings, so the crystal may be unstable against one.", "The hull is built from a list of measured and predicted phases of these elements, in the same method. Most of those were relaxed by a learned potential and then loosely by DFT, which in a few left the potential's cell as it was.", "In our tests the cohesive energies of 22 transition metals missed by 0.4 eV per atom on average, and a compound carries its elements' errors in proportion.", "The states at the Fermi level are averaged over about 0.1 eV.", "A label such as Y1 counts that element's sites, in the structure's order.", "The formation energy is relative to fcc Ca, hcp Y (ferromagnetic in r²SCAN, unlike the real metal; the moments lower that metal by about 40 meV per Y atom) and fcc Ag."], "values": {"formation_energy_eV_per_atom": -0.307, "energy_above_hull_meV_per_atom": 11, "cohesive_energy_eV_per_atom": 3.55, "band_gap_eV": 0.0, "states_at_fermi_level_per_eV_per_atom": 0.64, "unenhanced_sommerfeld_coefficient_mJ_per_K2_per_mol_of_atoms": 1.5, "density_g_per_cm3": 6.38, "volume_Å3_per_atom": 24.0, "magnetic_order": "none", "dimensions_of_bonding": 3, "is_polar": false, "nearest_neighbours_Å": {"Y–Ag": 3.11, "Ca–Ag": 3.18}, "neighbours": {"Ca": "8 Ag at 3.18 Å and 6 Y (2 at 3.63 and 4 at 3.64 Å)", "Y1": "8 Ag at 3.11 Å, 2 Ca at 3.63 Å and 4 Y at 3.64 Å", "Y2": "8 Ag at 3.18 Å, 2 Y at 3.63 Å and 4 Ca at 3.64 Å", "Y3": "8 Ag at 3.11 Å and 6 Y (2 at 3.63 and 4 at 3.64 Å)", "Ag": "6 Y (4 at 3.11 and 2 at 3.18 Å), 2 Ca at 3.18 Å and 6 Ag (1 at 3.51, 4 at 3.64 and 1 at 3.74 Å)"}, "lowest_mixture_of_other_formulas": [{"formula": "YAg", "space_group": "Pm-3m", "share_of_atoms": 0.75, "formation_energy_eV_per_atom": -0.323, "structure_is_from": "the Materials Project"}, {"formula": "CaAg", "space_group": "Cmcm", "share_of_atoms": 0.25, "formation_energy_eV_per_atom": -0.306, "structure_is_from": "the Materials Project"}], "energy_above_that_mixture_meV_per_atom": 11}, "structure": {"cell": {"a": 5.145, "c": 7.253}, "sites": [["Ca", "1a", 0, 0, 0], ["Y", "1b", 0, 0, 0.5], ["Y", "1c", 0.5, 0.5, 0], ["Y", "1d", 0.5, 0.5, 0.5], ["Ag", "4i", 0, 0.5, 0.258]], "relaxed_in": "r²SCAN", "before_relaxation": {"source": "a calculated one from the Alexandria database", "space_group": "P4/mmm", "cell": {"a": 5.168, "c": 7.307}, "sites": [["Ca", "1a", 0, 0, 0], ["Y", "1b", 0, 0, 0.5], ["Y", "1c", 0.5, 0.5, 0], ["Y", "1d", 0.5, 0.5, 0.5], ["Ag", "4i", 0, 0.5, 0.2571]]}}, "notes_on_the_results": {"notes": ["Another structure of this formula, one built by analogy with a form of Y₃ScAg₄, in space group P4/mmm too, lies 4 meV per atom below the crystal, which counts as a tie, and has nearly the same volume.", "The relaxed crystal is itself among the listed phases, one from Alexandria.", "No lower state came from starting with parallel or opposed spins."]}, "run_times": {"relaxation_and_ground_state": ["The learned potential PET-MAD, first guess at the structure, which DFT may not use (8 atoms): 15 s on 4 vCPUs (AMD EPYC).", "r²SCAN single point, 14 runs: from 9 s (8 atoms, 245 k-points, light settings) to 30 s (16 atoms, 96 k-points, spin-polarised, light settings) on 4 vCPUs (AMD EPYC), summing to 3.4 min.", "r²SCAN single point, 4 runs (16 atoms, spin-polarised, light settings): from 12 s (96 k-points) to 20 s (128 k-points) on 16 vCPUs (AMD EPYC), summing to 60 s.", "r²SCAN relaxation (8 atoms, 245 k-points, 4 steps): 16 s on 4 vCPUs (AMD EPYC).", "r²SCAN single point with band energies (8 atoms, 256 k-points, bands at 138 k-points): 10 s on 16 vCPUs (AMD EPYC).", "Together these used 34 vCPU-minutes."]}}